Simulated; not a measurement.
{"formula": "Cr2GeC", "space_group": "P6_3/mmc", "property": "relaxed structure and ground state", "method": {"name": "RPBE", "program": "dft", "in_general": "The crystal is relaxed with density functional theory in a plane-wave PAW code, using RPBE, a GGA functional, with spin. DFT starts from a learned potential's guess (PET-MAD or PET-OMat) where that lies near the starting structure, and from the starting structure too where the guess goes far. A few collinear magnetic orders are tried wherever a moment survives, and the relaxation keeps the starting symmetry unless such an order lowers it. All this is at 0 K, for perfectly ordered crystals, without zero-point energy, spin–orbit coupling, a Hubbard U or long-range dispersion forces."}, "values": {"volume_Å3_per_atom": 11.57, "density_g_per_cm3": 6.77, "formation_energy_eV_per_atom": -0.054, "band_gap_eV": 0.0, "magnetic_order": "antiferromagnetic", "net_spin_moment_μB_per_formula_unit": 0.0, "largest_atomic_spin_moment_μB": 0.94}, "structure": {"cell": {"a": 2.971, "c": 12.109}, "sites": [["Cr", "4f", "1/3", "2/3", 0.5857], ["Ge", "2c", "1/3", "2/3", 0.25], ["C", "2a", 0, 0, 0]], "relaxed_in": "RPBE", "starting_structure": "a calculated one from the Materials Project", "before_relaxation": {"space_group": "P6_3/mmc", "cell": {"a": 2.982, "c": 12.217}, "sites": [["Cr", "4f", "1/3", "2/3", 0.5888], ["Ge", "2c", "1/3", "2/3", 0.25], ["C", "2a", 0, 0, 0]]}}, "notes_on_the_results": {"notes": ["Relaxed Cr₂GeC: space group P6_3/mmc, 8 atoms in the primitive cell, 11.57 Å³ per atom, 6.77 g/cm³", "Neighbours: Cr has 3 C at 2.00 Å, 3 Ge at 2.63 Å and 9 Cr (3 at 2.69 and 6 at 2.97 Å). Ge has 6 Cr at 2.63 Å and 6 Ge at 2.97 Å [anticuboctahedron]. C has 6 Cr at 2.00 Å [CCr₆ octahedron, angles 84 to 96°].", "Formation energy: −0.054 eV per atom, from antiferromagnetic bcc Cr (space group Im-3m), Ge (space group Fd-3m) and graphite (space group P6_3/mmc).", "Magnetism: antiferromagnetic, with no net moment. Spins are opposed in 2/3 of the Cr–Cr pairs at 2.69 Å and in 2/3 at 2.97 Å. The spins form alternating (110) layers, 1.5 Å apart. The moments within atomic spheres, whose radii are about 0.4 of each atom's shortest bond and so grow with it, are Cr ±0.94, C ±0.04 μB.", "This is the lowest state found from 15 collinear starts. On the structure relaxed from parallel spins, rougher runs with fewer k-points give the states these energies in meV per Cr, by the share of pairs that are opposed: this order (2/3 of Cr–Cr at 2.66 Å and none of other Cr–Cr at 4.00 Å), −22; all of Cr–Cr at 2.66 Å and none of other Cr–Cr at 4.00 Å, −12.3; 1/3 of Cr–Cr at 2.66 Å and none of other Cr–Cr at 4.00 Å (0.6 μB on Cr), −5.6; parallel, 0. With each relaxed and with the full k-points, this state lies 27 meV per Cr below parallel spins. The list leaves out further states, from −2.0 up.", "This order strains the crystal by up to 0.6% and shifts atoms by up to 0.02 Å, which is averaged out in the structure above.", "Band gap (RPBE): none, so it is a metal. The density of states at the Fermi level, averaged over about 0.1 eV, is 0.54 per eV per atom."]}, "run_times": {"this_calculation": ["RPBE single point, 18 runs: from 5 s (8 atoms, 432 k-points, light settings) to 24 s (8 atoms, 1,156 k-points, spin-polarised) on 4 vCPUs, summing to 4.2 min.", "RPBE single point (16 atoms, 462 k-points, spin-polarised): 15 s on 16 vCPUs (Intel Xeon).", "RPBE relaxation, 4 runs (8 atoms): from 9 s (441 k-points, 6 steps) to 33 s (676 k-points, spin-polarised, 9 steps) on 4 vCPUs (Intel Xeon), summing to 89 s.", "RPBE relaxation, 3 runs (16 atoms, 273 k-points, spin-polarised): from 19 s (6 steps) to 75 s (8 steps) on 16 vCPUs, summing to 2.0 min.", "RPBE single point, 3 runs (8 atoms, 432 k-points, spin-polarised, light settings): 26 to 37 s each on 4 vCPUs (Intel Xeon), summing to 99 s.", "RPBE single point, 2 runs (8 atoms, 432 k-points, spin-polarised, light settings): 36 to 52 s each on 16 vCPUs (Intel Xeon).", "RPBE single point with band energies (16 atoms, 462 k-points, bands at 227 k-points, spin-polarised): 47 s on 16 vCPUs (Intel Xeon).", "Together these used 1.7 vCPU-hours."]}}